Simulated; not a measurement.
{"molecule": "CoCp(NH3)", "what": "The cross section and rate for the ionisation of ammine(cyclopentadienyl)cobalt by electrons, with its polarisability, in the gas", "formula": "C5H8CoN", "ligands": {"Cp": "cyclopentadienyl", "NH3": "ammine"}, "about": "Each species is calculated as one molecule in vacuum, in its lowest form found. Molecules are chosen to fill series, and some have never been made.", "series": ["The ions of MCp(NH3), in the gas", "The ions of CoCpL (L neutral), in the gas"], "method": {"structure": "The lowest form found of the neutral, a triplet, from starts that the learned potential OrbMol-v2 proposed. It was relaxed in ωB97X-D3(BJ), in PySCF.", "cross_section": "The binary-encounter-Bethe (BEB) model of Kim and Rudd (Phys. Rev. A 50, 3954), a formula with no fitted constant, on the binding and kinetic energies of Hartree–Fock orbitals from PySCF 2.15.1. Those are in def2-TZVP. The level with the largest share (49%) of the orbital that ωB97X-D3(BJ)'s ion lacks is moved to ωB97M-V's vertical ionisation energy, as is any that lies above that, and the others keep Hartree–Fock's energies, which are often too deep. The rates depend strongly on those levels, so they're rougher than the peak. It's the total over all the ions that a collision gives, but leaves out excitation followed by autoionisation. Orbitals of like energies are listed together. Atoms beyond Ne have that basis uncontracted, and SBKJC core potentials, after Huo and Kim (Chem. Phys. Lett. 319, 576). Ionisation from those cores is left out.", "on_G₀W₀'s_levels": "The same sum, on ωB97X-D3(BJ)'s orbitals in that basis, with their binding energies from PySCF's G₀W₀ (density-fitted, by analytic continuation), and with no level moved. Each estimates a band of the photoelectron spectrum, without spin–orbit coupling, though beyond about 20 eV a real band often breaks up into satellites. Levels that DFT puts deeper than 40 eV only keep DFT's energies, and are marked so. A level's make-up is Löwdin's, in the free atoms' orbitals. Each spin has levels of its own, which only roughly stand for the ion's multiplets.", "dipole_and_polarisability": "ωB97M-V without its VV10 term, in PySCF, with all electrons in x2c-TZVPPall and diffuse functions. The polarisability is the electronic part alone, from the dipole in small static fields."}, "checks_against_measurements": ["On 1 measured peak cross section of a transition metal's compound, BEB on Hartree–Fock's levels is off by 0.30 Å² (2.0%), but that is too few to judge. BEB on G₀W₀'s levels is off by 9.7%.", "The rates, and the cross sections away from the peak, aren't checked.", "On 23 measured first photoelectron bands of transition metals' compounds (mostly closed shells), G₀W₀ is off by a mean of 0.25 eV (2.6%) and at most 0.7 eV, which passes the limit of 5% that was set beforehand. Their deeper levels aren't checked.", "On 16 measured polarisabilities (of hydrides, halides, three metallocenes and OsO4), ωB97M-V is off by a mean of 0.31 Å³ (3.6%), which passes the limit of 6% that was set beforehand, as do its trends. It had no case like this one, so this counts as unchecked."], "vertical_ionisation_energy_eV": {"ωB97M-V": 5.74, "PBE0-D3(BJ)": 5.65, "r²SCAN-D4": 5.82, "B2GP-PLYP-D3(BJ)": 6.14, "CCSD(T)": 5.86}, "Hartree–Fock_orbitals_[binding_eV,kinetic_eV,electrons]": [[6.9, 45.2, 1], [7.1, 48.1, 1], [7.4, 61.0, 1], [7.5, 70.8, 1], [8.6, 165.5, 1], [9.1, 141.6, 1], [9.2, 163.3, 1, "moved to the ionisation energy"], [10.9, 175.3, 1], [11.4, 194.0, 2], [12.6, 144.0, 2], [13.2, 37.6, 3], [13.3, 27.8, 1], [13.3, 41.2, 2], [14.0, 34.7, 2], [14.4, 65.8, 1], [14.5, 84.8, 1], [15.0, 45.6, 1], [15.4, 69.3, 1], [18.2, 28.1, 2], [19.0, 36.3, 8], [25.0, 41.4, 4], [30.7, 38.2, 2], [33.0, 49.4, 2], [73.2, 113.0, 3], [80.0, 114.8, 3], [116.7, 59.7, 1], [122.5, 60.3, 1], [304.5, 435.9, 10], [424.9, 601.8, 2]], "BEB_cross_section_Å²": {"8 eV": 0.477, "10 eV": 1.46, "12 eV": 2.41, "15 eV": 4.1, "20 eV": 7.34, "30 eV": 12.5, "50 eV": 17.1, "70 eV": 18.3, "100 eV": 18.2, "200 eV": 15.2, "500 eV": 9.38, "1000 eV": 5.84}, "its_peak": {"eV": 81, "Å²": 18.4}, "BEB_rate_coefficient_for_Maxwellian_electrons_m³_per_s": {"kT = 2 eV": {"value": 1.6e-15, "with_the_methods'_highest_and_lowest_ionisation_energies": [1.5e-15, 1.6e-15]}, "kT = 3 eV": {"value": 7.5e-15, "with_the_methods'_highest_and_lowest_ionisation_energies": [7.3e-15, 7.5e-15]}, "kT = 5 eV": {"value": 3.3e-14, "with_the_methods'_highest_and_lowest_ionisation_energies": [3.2e-14, 3.3e-14]}, "kT = 10 eV": {"value": 1.4e-13, "with_the_methods'_highest_and_lowest_ionisation_energies": [1.4e-13, 1.4e-13]}}, "on_G₀W₀'s_levels": {"G₀W₀_levels_[binding_eV,kinetic_eV,electrons,make-up]": [[5.8, 169.2, 2, "83% Co 3d"], [6.3, 175.8, 1, "84% Co 3d"], [6.5, 83.7, 2, "72% C 2p, 24% Co 3d"], [7.3, 195.7, 2, "94% Co 3d"], [7.5, 182.4, 1, "83% Co 3d"], [7.9, 54.7, 2, "81% C 2p"], [9.2, 149.0, 2, "66% Co 3d, 30% C 2p"], [12.1, 37.4, 4, "78% C 2p"], [12.2, 31.6, 2, "74% C 2p"], [12.8, 35.5, 2, "69% C 2p, 27% H 1s"], [12.8, 44.2, 2, "66% C 2p, 24% H 1s"], [13.7, 43.1, 1, "67% N 2p"], [13.9, 47.6, 1, "64% N 2p"], [16.5, 27.7, 2, "55% C 2p, 30% H 1s"], [16.9, 36.5, 4, "48% C 2p, 25% C 2s"], [18.3, 37.3, 4, "66% N 2p, 31% H 1s"], [21.4, 42.2, 4, "55% C 2s, 30% C 2p"], [25.8, 38.8, 2, "63% C 2s, 25% C 2p"], [29.4, 50.3, 2, "61% N 2s, 35% H 1s"], [64.7, 113.3, 3, "100% Co 3p", "DFT's"], [67.5, 114.4, 3, "100% Co 3p", "DFT's"], [102.7, 59.7, 1, "98% Co 3s", "DFT's"], [105.4, 60.1, 1, "98% Co 3s", "DFT's"], [278.6, 435.5, 10, "99% C 1s", "DFT's"], [393.8, 601.4, 2, "100% N 1s", "DFT's"]], "BEB_cross_section_Å²": {"8 eV": 0.682, "10 eV": 1.91, "12 eV": 3.06, "15 eV": 5.52, "20 eV": 9.55, "30 eV": 15.6, "50 eV": 20.6, "70 eV": 21.9, "100 eV": 21.6, "200 eV": 17.9, "500 eV": 11.1, "1000 eV": 6.89}, "its_peak": {"eV": 78, "Å²": 22.0}, "BEB_rate_coefficient_for_Maxwellian_electrons_m³_per_s": {"kT = 2 eV": 2.2e-15, "kT = 3 eV": 1e-14, "kT = 5 eV": 4.3e-14, "kT = 10 eV": 1.7e-13}, "agreement": "Its first level, at 5.75 eV, is within 1% of ωB97M-V's vertical ionisation energy. Its peak is 19% above that on Hartree–Fock's levels, and its rate at kT = 3 eV is 33% above theirs."}, "in_ωB97M-V": {"dipole_moment_D": 6.3, "mean_polarisability_Å³": 13.9}, "atoms_in_ωB97X-D3(BJ)_Å": "Co 0.000 0.000 0.000; C 1.790 0.080 1.226; C 2.028 -0.661 0.026; C 1.825 0.215 -1.082; C 1.461 1.500 -0.569; C 1.440 1.410 0.852; H 1.893 -0.296 2.244; H 2.341 -1.704 -0.033; H 1.959 -0.042 -2.133; H 1.268 2.397 -1.159; H 1.206 2.224 1.539; N -2.011 -0.050 0.358; H -2.320 -0.929 0.761; H -2.566 0.124 -0.475; H -2.212 0.687 1.026", "run_times": ["ωB97X-D3(BJ) relaxations of a neutral species, with its vibrations, and its single points in four functionals and with spin–orbit coupling, and its ions at that structure, its Hartree–Fock orbitals and its dipole in small fields, in PySCF (15 atoms): 1,825 s on 8 vCPUs (AMD EPYC).", "ωB97X-D3(BJ) single points of a neutral and its cation, with the neutral's Hartree–Fock orbitals and G0W0 levels, in PySCF (15 atoms): 537 s on 8 vCPUs (AMD EPYC)."]}